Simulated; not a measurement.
{"step": "SiH3Cl* → SiH2Cl* + H*", "covered_by": "CH2CHCH2*, 7 in the cell, or 6.3 a nm²", "face": "CoSi₂(111)", "about": "Part of a network of reactions for the thermal atomic layer deposition of CoSi2 on itself. The slab was cut from the crystal at rev-vdW-DF2's lattice (a = 5.349 Å), and is 10.7 Å thick, with its lowest 50% of atoms held and Si outermost. In rev-vdW-DF2 it had the lowest surface energy of 18 endings of 9 low-index faces that aren't polar, each in its smallest cell, at chemical potentials midway between those of the film's equilibria with its two neighbouring solids. In rev-vdW-DF2's tests of this slab with Cl, CO and an adatom, a finer k-mesh than the energies' moved an energy of adsorption by up to 0.02 eV (1.6%), a wider cell (where the site was the same) by 0.01 eV (1.2%), and more held layers by 0.09 eV (7.5%), where the percentages are of those energies' mean size.", "method": "Plane-wave PAW DFT in our DFT code. rev-vdW-DF2 made the structures and vibrations, from starts that learned potentials proposed, and r²SCAN+rVV10, optB88-vdW and RPBE are single points on those structures. optB88-vdW is close kin to rev-vdW-DF2, so their agreement shows little. RPBE has no dispersion, so it binds large fragments too weakly, to the slab and to each other. A star marks what is adsorbed. Energies are electronic, with no zero-point energy unless they say so. PET-MAD ran with D3 dispersion. The slab is Co36Si72, with its lowest 54 atoms held, in a cell of 1.12 nm² by 30 Å, with a dipole correction. Its k-mesh is 2×2 shifted for structures and 3×3 shifted for energies, which are extrapolated from a Gaussian smearing of 0.2 eV. Each energy had a search for lower electronic states. rev-vdW-DF2's also tested for a magnet, and the other methods have spin only where it found one. In a bond or a structure the slab's atoms are marked (s) and the layer's (l), and z is from the slab's highest atom under the layer alone. Atoms count as bonded within 1.22 times the sum of their covalent radii plus 0.1 Å, and hollows of different stacking aren't told apart. Wavenumbers are with the slab held still, so by the reduced mass the stretch of a bond to one of its atoms is too low, by up to about half where that atom is much the lighter. The layer is held still too, so the stretch of a heavy atom's bond to one of its light atoms can be several times too low. The layer's copies are spectators, and whatever the equation names is added to them. Every structure has that same count, which stay whole on the slab but are arranged anew, and its energy is taken against the layer alone, as its own search arranged it, which needn't be the lowest way. What is added can squeeze the spectators into the rest of a small cell, which can cost more than on a wide face at this coverage. Only a metal atom that is added, bare or in a complex, may bond to spectators, and not if one of its ligands is their like. Any other bond to one counts as another species, and so as another step. Whether such a layer would form, or last at a process's temperature, isn't tested here. Each reactant and product is at its lowest found, in a cell of its own with the whole layer. But SiH3Cl* was sought by landing the free molecule, so a lower form may lie behind a barrier. A path may pass through such a form, and the values still count from the given one.", "the_layer_alone_in_rev-vdW-DF2": {"copies_by_their_bonds": {"C to 1 Si": 5, "C to 1 Co; C to 1 Si (×2)": 2}, "it_rebuilds_the_face": "It moves atoms of the slab by up to about 0.9 Å."}, "search": "The learned potential PET-MAD began 18 scans and 40 guesses with the bonds half made, tried tops in 160 further arrangements of the spectators, and refined the lowest. DFT tried 2 of its lowest paths, and a lower one may exist. Moves between sites, of the spectators too, are taken to be faster than the step.", "known_errors": ["Against 15 barriers of small molecules on Ru, Rh, Ir and NiAl, derived from measurements (three are those of functionals that match molecular beams, one of them RPBE), the mean absolute error was 0.41 eV (46% of the mean size) in rev-vdW-DF2, 0.50 (55%) in r²SCAN+rVV10, 0.35 (39%) in optB88-vdW and 0.16 (18%) in RPBE. On average rev-vdW-DF2 put the 7 from the gas 0.56 eV (77%) too low, the 5 splittings on the surface 0.29 eV (31%) too low and the 3 recombinations 0.28 eV (22%) too high. In rev-vdW-DF2, 29 differences between them of over 0.2 eV (0.87 on average) were 58% off, and 86% had the right sign. So rev-vdW-DF2 missed our pass mark (0.2 eV and 25%, with differences under 50% off and 85% right in sign). RPBE met it. Trends between faces are barely tested. No measured case had a halogen, a precursor or a large ligand, or was on Mo or a silicide.", "That check is of clean faces. Among spectators only two values were checked, water's binding among O on Ru and CO's barrier to burning among O on Rh (with 0.44 of a layer, against the measured 0.5), and the mean absolute error was 0.18 eV (20% of the mean size) in rev-vdW-DF2, 0.33 (37%) in r²SCAN+rVV10, 0.18 (21%) in optB88-vdW and 0.27 (30%) in RPBE. These are too few for a pass.", "A lower arrangement may exist. A fragment that is no step's reactant has seldom had such a start.", "Of 161 random states and tops on covered faces, a search twice as long from another seed found one lower by over 0.1 eV for 29 (18%), by 1.12 eV at most, and only a higher one for 25. It found one for 1 of the 2 that had none.", "In 14 random cases with no spin in the narrower cells, VASP's r²SCAN+rVV10 gave the saddles' heights over their two ends within 0.008 eV of this program's on average (1.0% of their mean size), and 0.04 eV at worst."], "outcome": "The top is a saddle that was converged on DFT's forces, with a negative curvature along its mode. DFT relaxations from its two sides gave the structures before and after it. Those could stop at 0.05 eV/Å, so either may be a shelf and no true minimum.", "top_above_the_reactants_eV": {"covered": {"rev-vdW-DF2": 2.11, "r²SCAN+rVV10": 2.07, "optB88-vdW": 2.16, "RPBE": 2.76, "range": "0.69 eV, 30% of their mean size (0.09 eV without RPBE)"}, "clean": {"rev-vdW-DF2": 0.33, "r²SCAN+rVV10": 0.24, "optB88-vdW": 0.39, "RPBE": 0.4}}, "top_above_the_free_molecule_eV": {"covered": {"rev-vdW-DF2": 1.77, "r²SCAN+rVV10": 1.72, "optB88-vdW": 1.69, "RPBE": 2.91, "range": "1.22 eV, 60% of their mean size (0.08 eV without RPBE)", "signs": "agree"}, "clean": {"rev-vdW-DF2": 0.04, "r²SCAN+rVV10": -0.06, "optB88-vdW": 0.02, "RPBE": 0.54}}, "top_above_the_products_eV": {"covered": {"rev-vdW-DF2": 1.55, "r²SCAN+rVV10": 1.61, "optB88-vdW": 1.54, "RPBE": 1.56, "range": "0.07 eV, 4% of their mean size (0.07 eV without RPBE)"}, "clean": {"rev-vdW-DF2": 1.38, "r²SCAN+rVV10": 1.55, "optB88-vdW": 1.27, "RPBE": 1.22}}, "reaction_energy_eV": {"covered": {"rev-vdW-DF2": 0.55, "r²SCAN+rVV10": 0.45, "optB88-vdW": 0.61, "RPBE": 1.2, "range": "0.75 eV, 107% of their mean size (0.16 eV without RPBE)", "signs": "agree"}, "clean": {"rev-vdW-DF2": -1.05, "r²SCAN+rVV10": -1.31, "optB88-vdW": -0.88, "RPBE": -0.82}}, "rates": {"about": "By transition-state theory, at kT/h over the highest in free energy of the top and the two sides, with no tunnelling, diffusion or count of equivalent paths. Where two fragments meet, a constant is per site, and is to be multiplied by both coverages. The adsorbate's atoms vibrate harmonically on a rigid slab, with imaginary modes and those under 50 cm⁻¹ raised to that, which understates the entropy of what is loosely bound. They leave out the layer's own vibrations and the entropy of its arrangements.", "°C": [200, 300, 400], "forward": {"rev-vdW-DF2_zero_point_change_to_the_top_eV": -0.04, "rev-vdW-DF2_prefactor_over_the_top_at_300_°C_per_s": "6.0e+10", "log10_rate_constant_per_s": {"rev-vdW-DF2": [-11.2, -7.4, -4.7], "r²SCAN+rVV10": [-10.7, -7.0, -4.4], "optB88-vdW": [-11.7, -7.8, -5.0], "RPBE": [-18.2, -13.1, -9.6], "range": [7.5, 6.1, 5.2], "range_without_RPBE": [1.0, 0.8, 0.6]}}, "backward": {"rev-vdW-DF2_zero_point_change_to_the_top_eV": -0.02, "rev-vdW-DF2_prefactor_over_the_top_at_300_°C_per_s": "2.1e+13", "log10_rate_constant_per_s": {"rev-vdW-DF2": [-3.0, -0.1, 1.9], "r²SCAN+rVV10": [-3.6, -0.6, 1.5], "optB88-vdW": [-2.9, 0.0, 2.0], "RPBE": [-3.1, -0.2, 1.9], "range": [0.7, 0.6, 0.5], "range_without_RPBE": [0.7, 0.6, 0.5]}}, "from_the_gas": {"about": "Of an ideal gas that is trapped at every collision, and then either leaves or takes this step, on 15 sites a nm². It assumes a free way to where the path begins, which may be a ready hole in the layer, so the real chance may be orders of magnitude lower.", "collisions_per_site_and_s_at_10_Pa": [9900.0, 9000.0, 8300.0], "log10_chance_per_collision_if_the_way_in_is_free": {"rev-vdW-DF2": [-22.8, -19.4, -17.0], "r²SCAN+rVV10": [-22.4, -19.0, -16.7], "optB88-vdW": [-22.0, -18.8, -16.4], "RPBE": [-35.0, -29.4, -25.5], "range": [13.0, 10.6, 9.1], "range_without_RPBE": [0.8, 0.6, 0.6]}}}, "in_rev-vdW-DF2": {"apart": {"SiH3Cl*": "it lies clear of the slab", "H*": "H to 1 Co", "SiH2Cl*": "Si to 1 Co and 1 Si; H to 1 Si"}, "along_the_path": {"before": {"eV_against_the_top_on_the_structures_mesh": -1.15, "parting_Si1–H4_Å": 1.49, "bonded": "it lies clear of the slab"}, "top": {"eV_against_the_top_on_the_structures_mesh": 0.0, "parting_Si1–H4_Å": 1.79, "bonded": "Si to 1 Si; H to 1 Si"}, "after": {"eV_against_the_top_on_the_structures_mesh": -0.98, "parting_Si1–H4_Å": 2.82, "bonded": "Si to 1 Si; H to 1 Co"}}, "at_the_top": {"bonds_to_the_slab_Å": {"Si1–Si(s)": [2.62], "H4–Si(s)": [1.69]}, "own_bonds_Å": {"Si1–H2": 1.48, "Si1–H3": 1.47, "Si1–H4": 1.79, "Si1–Cl5": 2.09}, "bader_charge_e": -0.29, "bader_charges_e": {"Si1": 2.24, "H2": -0.62, "H3": -0.63, "H4": -0.55, "Cl5": -0.73}, "work_function_eV": {"the_layer_alone": 4.17, "with_it": 4.35}, "wavenumbers_cm-1": "892i 88 93 113 167 230 458 485 648 725 840 934 1387 2267 2312", "to_the_nearest_spectators_Å": ["H3–H(l) 1.90", "H2–H(l) 1.93", "Cl5–H(l) 2.58"], "structure_Å": "Si1 0.00 0.00 2.32; H2 0.17 1.46 2.34; H3 -1.42 -0.38 2.31; H4 1.15 -0.04 0.94; Cl5 0.52 -0.74 4.20; Si(s) 0.11 -0.69 -0.21; H(l) -3.29 -0.10 2.37; H(l) -0.28 3.27 1.86; H(l) 0.99 -3.01 3.05"}}, "notes": ["In RPBE the reactant lies above the free molecule at this structure, so barriers and rates from that state mean little there."], "notes_on_the_results": {"doubts": ["SiH3Cl*, with the layer, moves an atom of the slab by about 0.93 Å, so it doesn't simply lie on the face as that was cut.", "H*, with the layer, moves an atom of the slab by about 0.91 Å, so it doesn't simply lie on the face as that was cut.", "SiH2Cl*, with the layer, moves an atom of the slab by about 0.85 Å, so it doesn't simply lie on the face as that was cut.", "The top, with the layer, moves an atom of the slab by about 0.94 Å, so it doesn't simply lie on the face as that was cut."]}, "run_times": ["a search for a fragment's layers with the learned potential PET-MAD (196 atoms): 9,457 s on 16 vCPUs (AMD EPYC).", "anneals by molecular dynamics, and relaxations with a learned potential, and not DFT (164 atoms): 122 s on one shared H100.", "relaxations with a learned potential, and not DFT (164 atoms): 2 s on one shared H100.", "rev-vdW-DF2 relaxation of a slab in our DFT code, 5 runs (164 atoms): 166 to 412 s each on 16 vCPUs (AMD EPYC, Intel Xeon).", "rev-vdW-DF2 single point on a slab in our DFT code, with a search for lower electronic states, 3 runs (164 to 169 atoms): 62 to 797 s each on 16 vCPUs (AMD EPYC, Intel Xeon).", "a search for a fragment's poses with the learned potential PET-MAD (113 atoms): 279 s on 16 vCPUs (AMD EPYC).", "a search for a step's saddles with the learned potential PET-MAD, 2 runs (113 to 169 atoms): 3,178 to 8,971 s each on 16 vCPUs (AMD EPYC, Intel Xeon).", "a search for a fragment's poses among spectators with the learned potential PET-MAD (169 atoms): 2,348 s on 16 vCPUs (AMD EPYC).", "rev-vdW-DF2 search for a saddle and its ends in our DFT code, with the learned potential PET-MAD choosing the steps (169 atoms): 1,226 s on 16 vCPUs (AMD EPYC).", "r²SCAN+rVV10 single point on a slab in our DFT code, with a search for lower electronic states, 2 runs (164 to 169 atoms): 204 to 289 s each on 16 vCPUs (AMD EPYC).", "optB88-vdW single point on a slab in our DFT code, with a search for lower electronic states, 2 runs (164 to 169 atoms): 96 to 144 s each on 16 vCPUs (AMD EPYC, Intel Xeon).", "RPBE single point on a slab in our DFT code, with a search for lower electronic states, 2 runs (164 to 169 atoms): 69 to 72 s each on 16 vCPUs (AMD EPYC).", "rev-vdW-DF2 force constants of an adsorbate by finite differences in our DFT code (169 atoms): 679 s on 16 vCPUs (Intel Xeon)."]}